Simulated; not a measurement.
{"formula": "UH4C8O6", "space_group": "P-1", "property": "infrared spectrum", "method": {"name": "r²SCAN+rVV10, from the harmonic vibrations at Γ and the Born charges, with the response to a field in r²SCAN", "program": "dft", "known_error": "In our tests of r²SCAN on 200 measured infrared and Raman lines of 41 crystals, half of the frequencies were within 1.6% and nine in ten within 7%, soft ones worst, but no intensity was compared with a measurement."}, "notes": ["By symmetry, the optical modes are 27Ag, seen in Raman spectra alone; and 27Au, seen in infrared spectra alone.", "Only a few kinds of bond are examined in naming a mode's motion, so it may also stretch others.", "The lines are at their harmonic, transverse frequencies. Stability away from Γ wasn't calculated. Intensities are areas, averaged over directions and for a mole of the formula as it's written. A relative one has the largest as 100, and is null where symmetry forbids the line. Only the main shares of the kinetic energy are given.", "In our test on UO₂F₂, two programs' U–O stretches differed by 5 to 7%.", "Harmonic stretches of bonds to H lie several per cent above the real ones.", "The values leave out spin–orbit coupling.", "The remaining notes are on the crystal's structure and ground state.", "The gap in r²SCAN+rVV10 is typically 20 to 30% too narrow, by our tests.", "With spin–orbit coupling a gap in r²SCAN+rVV10 is usually too narrow, so it needn't be nearer the real one than the gap without."], "values": {"infrared_active_lines": 27, "strongest_line_cm-1": 1499, "its_intensity_km_per_mol": 3786, "total_intensity_km_per_mol": 11038, "highest_polar_longitudinal_frequency_cm-1": 3203, "lines": [{"frequency_cm-1": 76, "symmetry": "Ag", "relative_intensity": null, "raman_active": true, "kinetic_energy": "O 77%, C 21%", "motion": "turns C₈H₄O₄ groups"}, {"frequency_cm-1": 88, "symmetry": "Au", "relative_intensity": 0, "raman_active": false, "kinetic_energy": "C 69%, U 20%"}, {"frequency_cm-1": 123, "symmetry": "Ag", "relative_intensity": null, "raman_active": true, "kinetic_energy": "O 86%", "motion": "turns C₈H₄O₄ groups"}, {"frequency_cm-1": 124, "symmetry": "Au", "relative_intensity": 0, "raman_active": false, "kinetic_energy": "O 40%, C 36%, U 22%"}, {"frequency_cm-1": 146, "symmetry": "Ag", "relative_intensity": null, "raman_active": true, "kinetic_energy": "C 71%, H 17%", "motion": "turns C₈H₄O₄ groups"}, {"frequency_cm-1": 152, "symmetry": "Au", "relative_intensity": 2, "raman_active": false, "kinetic_energy": "O 45%, C 30%, U 23%"}, {"frequency_cm-1": 158, "symmetry": "Au", "relative_intensity": 0, "raman_active": false, "kinetic_energy": "O 81%", "motion": "bends C₈H₄O₄ groups"}, {"frequency_cm-1": 180, "symmetry": "Ag", "relative_intensity": null, "raman_active": true, "kinetic_energy": "O 78%, C 19%"}, {"frequency_cm-1": 198, "symmetry": "Ag", "relative_intensity": null, "raman_active": true, "kinetic_energy": "O 78%, C 20%"}, {"frequency_cm-1": 224, "symmetry": "Au", "relative_intensity": 1, "raman_active": false, "kinetic_energy": "O 73%, C 20%"}, {"frequency_cm-1": 237, "symmetry": "Au", "relative_intensity": 7, "raman_active": false, "kinetic_energy": "O 66%, U 22%"}, {"frequency_cm-1": 254, "symmetry": "Ag", "relative_intensity": null, "raman_active": true, "kinetic_energy": "O 69%, C 29%", "motion": "bends C₈H₄O₄ groups"}, {"frequency_cm-1": 254, "symmetry": "Au", "relative_intensity": 2, "raman_active": false, "kinetic_energy": "O 84%"}, {"frequency_cm-1": 263, "symmetry": "Ag", "relative_intensity": null, "raman_active": true, "kinetic_energy": "O 51%, C 45%", "motion": "bends C₈H₄O₄ groups"}, {"frequency_cm-1": 286, "symmetry": "Au", "relative_intensity": 7, "raman_active": false, "kinetic_energy": "O 68%, U 16%, C 15%"}, {"frequency_cm-1": 325, "symmetry": "Ag", "relative_intensity": null, "raman_active": true, "kinetic_energy": "O 47%, C 44%", "motion": "bends C₈H₄O₄ groups"}, {"frequency_cm-1": 399, "symmetry": "Ag", "relative_intensity": null, "raman_active": true, "kinetic_energy": "O 76%, C 23%", "motion": "bends C₈H₄O₄ groups"}, {"frequency_cm-1": 422, "symmetry": "Au", "relative_intensity": 0, "raman_active": false, "kinetic_energy": "C 72%, H 28%", "motion": "bends C₈H₄O₄ groups"}, {"frequency_cm-1": 457, "symmetry": "Au", "relative_intensity": 1, "raman_active": false, "kinetic_energy": "C 70%, O 16%", "motion": "bends C₈H₄O₄ groups"}, {"frequency_cm-1": 513, "symmetry": "Au", "relative_intensity": 5, "raman_active": false, "kinetic_energy": "O 58%, C 37%", "motion": "bends C₈H₄O₄ groups"}, {"frequency_cm-1": 567, "symmetry": "Au", "relative_intensity": 7, "raman_active": false, "kinetic_energy": "O 59%, C 34%", "motion": "bends C₈H₄O₄ groups"}, {"frequency_cm-1": 586, "symmetry": "Ag", "relative_intensity": null, "raman_active": true, "kinetic_energy": "O 54%, C 39%", "motion": "bends C₈H₄O₄ groups"}, {"frequency_cm-1": 642, "symmetry": "Ag", "relative_intensity": null, "raman_active": true, "kinetic_energy": "C 93%", "motion": "bends C₈H₄O₄ groups"}, {"frequency_cm-1": 698, "symmetry": "Ag", "relative_intensity": null, "raman_active": true, "kinetic_energy": "C 69%, O 26%", "motion": "bends C₈H₄O₄ groups"}, {"frequency_cm-1": 709, "symmetry": "Ag", "relative_intensity": null, "raman_active": true, "kinetic_energy": "C 71%, O 20%", "motion": "bends C₈H₄O₄ groups"}, {"frequency_cm-1": 742, "symmetry": "Au", "relative_intensity": 7, "raman_active": false, "kinetic_energy": "C 61%, H 28%", "motion": "bends C₈H₄O₄ groups"}, {"frequency_cm-1": 815, "symmetry": "Ag", "relative_intensity": null, "raman_active": true, "kinetic_energy": "C 83%", "motion": "bends C₈H₄O₄ groups"}, {"frequency_cm-1": 825, "symmetry": "Au", "relative_intensity": 3, "raman_active": false, "kinetic_energy": "O 54%, C 42%", "motion": "bends C₈H₄O₄ groups"}, {"frequency_cm-1": 849, "symmetry": "Ag", "relative_intensity": null, "raman_active": true, "kinetic_energy": "O 89%", "motion": "stretches U–O"}, {"frequency_cm-1": 872, "symmetry": "Ag", "relative_intensity": null, "raman_active": true, "kinetic_energy": "H 80%, C 20%", "motion": "bends C₈H₄O₄ groups"}, {"frequency_cm-1": 878, "symmetry": "Ag", "relative_intensity": null, "raman_active": true, "kinetic_energy": "C 52%, O 44%", "motion": "stretches C–C symmetrically"}, {"frequency_cm-1": 903, "symmetry": "Au", "relative_intensity": 1, "raman_active": false, "kinetic_energy": "C 50%, H 48%", "motion": "bends C₈H₄O₄ groups"}, {"frequency_cm-1": 925, "symmetry": "Au", "relative_intensity": 24, "raman_active": false, "kinetic_energy": "O 87%", "motion": "stretches U–O"}, {"frequency_cm-1": 1009, "symmetry": "Ag", "relative_intensity": null, "raman_active": true, "kinetic_energy": "H 76%, C 24%", "motion": "bends C₈H₄O₄ groups"}, {"frequency_cm-1": 1016, "symmetry": "Au", "relative_intensity": 0, "raman_active": false, "kinetic_energy": "H 71%, C 29%", "motion": "bends C₈H₄O₄ groups"}, {"frequency_cm-1": 1030, "symmetry": "Au", "relative_intensity": 2, "raman_active": false, "kinetic_energy": "C 68%, H 32%", "motion": "bends C₈H₄O₄ groups"}, {"frequency_cm-1": 1131, "symmetry": "Au", "relative_intensity": 0, "raman_active": false, "kinetic_energy": "H 75%, C 24%", "motion": "bends C₈H₄O₄ groups"}, {"frequency_cm-1": 1163, "symmetry": "Ag", "relative_intensity": null, "raman_active": true, "kinetic_energy": "C 54%, H 29%, O 16%", "motion": "stretches C–C"}, {"frequency_cm-1": 1180, "symmetry": "Au", "relative_intensity": 1, "raman_active": false, "kinetic_energy": "C 51%, H 28%, O 21%"}, {"frequency_cm-1": 1199, "symmetry": "Ag", "relative_intensity": null, "raman_active": true, "kinetic_energy": "H 62%, C 31%", "motion": "bends C₈H₄O₄ groups"}, {"frequency_cm-1": 1320, "symmetry": "Ag", "relative_intensity": null, "raman_active": true, "kinetic_energy": "H 76%, C 23%", "motion": "bends C₈H₄O₄ groups"}, {"frequency_cm-1": 1371, "symmetry": "Au", "relative_intensity": 37, "raman_active": false, "kinetic_energy": "C 86%", "motion": "stretches C–C antisymmetrically"}, {"frequency_cm-1": 1381, "symmetry": "Au", "relative_intensity": 72, "raman_active": false, "kinetic_energy": "C 76%, O 22%", "motion": "stretches C–O symmetrically"}, {"frequency_cm-1": 1418, "symmetry": "Au", "relative_intensity": 6, "raman_active": false, "kinetic_energy": "C 72%, H 24%", "motion": "stretches C–C"}, {"frequency_cm-1": 1451, "symmetry": "Ag", "relative_intensity": null, "raman_active": true, "kinetic_energy": "C 69%, O 30%", "motion": "stretches C–O symmetrically"}, {"frequency_cm-1": 1477, "symmetry": "Ag", "relative_intensity": null, "raman_active": true, "kinetic_energy": "C 73%, O 26%", "motion": "stretches C–O antisymmetrically"}, {"frequency_cm-1": 1499, "symmetry": "Au", "relative_intensity": 100, "raman_active": false, "kinetic_energy": "C 78%, O 20%", "motion": "stretches C–O antisymmetrically"}, {"frequency_cm-1": 1523, "symmetry": "Au", "relative_intensity": 2, "raman_active": false, "kinetic_energy": "C 64%, H 36%", "motion": "stretches C–C"}, {"frequency_cm-1": 1606, "symmetry": "Ag", "relative_intensity": null, "raman_active": true, "kinetic_energy": "C 93%", "motion": "stretches C–C"}, {"frequency_cm-1": 1638, "symmetry": "Ag", "relative_intensity": null, "raman_active": true, "kinetic_energy": "C 91%", "motion": "stretches C–C antisymmetrically"}, {"frequency_cm-1": 3184, "symmetry": "Au", "relative_intensity": 0, "raman_active": false, "kinetic_energy": "H 92%", "motion": "stretches C–H"}, {"frequency_cm-1": 3186, "symmetry": "Ag", "relative_intensity": null, "raman_active": true, "kinetic_energy": "H 92%", "motion": "stretches C–H"}, {"frequency_cm-1": 3203, "symmetry": "Au", "relative_intensity": 0, "raman_active": false, "kinetic_energy": "H 92%", "motion": "stretches C–H"}, {"frequency_cm-1": 3204, "symmetry": "Ag", "relative_intensity": null, "raman_active": true, "kinetic_energy": "H 91%", "motion": "stretches C–H"}]}, "structure": {"cell": {"a": 5.04, "b": 5.535, "c": 8.326, "alpha": 90.61, "beta": 86.69, "gamma": 69.89}, "sites": [["U", "1a", 0, 0, 0], ["H", "2i", 0.2189, 0.2105, 0.4947], ["H", "2i", 0.285, 0.4395, 0.2493], ["C", "2i", 0.3413, 0.3374, 0.4958], ["C", "2i", 0.3772, 0.4661, 0.3594], ["C", "2i", 0.4235, 0.237, 0.7838], ["C", "2i", 0.4642, 0.371, 0.6366], ["O", "2i", 0.0092, 0.7335, 0.8762], ["O", "2i", 0.238, 0.1309, 0.789], ["O", "2i", 0.4226, 0.7674, 0.1]], "relaxed_in": "r²SCAN+rVV10", "starting_structure": "a measured one from the Crystallography Open Database"}, "ground_state": {"method": "r²SCAN+rVV10", "program": "dft", "energy_above_hull_meV_per_atom": 165, "magnetic_order": "none"}, "notes_on_the_results": {"notes": ["The Born charges, as means over directions and each element's atoms, are 5.49 for U, 0.13 for H, 0.54 for C and −1.72 for O. A line's dipole needn't follow from the mean Born charges, since their principal values run from −1.18 to 3.85 for C and from −4.03 to −0.52 for O."]}, "run_times": {"this_property": ["r²SCAN+rVV10 finite-difference Γ-point phonons with their ground state (19 atoms, 80 k-points): 16 min on 16 vCPUs (AMD EPYC).", "r²SCAN DFPT permittivity and Born charges with their ground state (19 atoms, 80 k-points, 320-point k-mesh for the field's response in a reduced basis, 600-point k-mesh for the sum of the electric susceptibility): 3.7 min on 16 vCPUs (AMD EPYC).", "Together these used 5.2 vCPU-hours."]}}